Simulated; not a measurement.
{"material": "amorphous Zr₀.₆Tm₀.₄O₁.₈ on 4H-SiC", "family": "amorphous insulators on GaN and silicon carbide", "design": {"channel": "4H-SiC", "host": "Zr", "guest": "Tm", "share": 0.4, "nitrogen": 0}, "what": "one periodic stack of partly crystallised Zr₀.₆Tm₀.₄O₁.₈ and 4H-SiC(0001), with two interfaces", "formula": "Tm14Zr21C120H24O75Si120", "method": "Quenched from the melt with the learned potential PET-MAD, and partly relaxed in r²SCAN (our DFT code) with the channel's inner planes held. The barriers use this stack's line-up, HSE06 edges for the channel, and dielectric-dependent PBE0 edges for the vibrating glass. The channel is two mirrored halves, whose backs are capped with hydrogen and face each other across a gap.", "check_against_measurements": {"summary": "Barriers for holes were compared with 18 photoemission values from three groups, mostly of simple oxides on GaN. A change of insulator within one group's values was 0.63 eV off, against 1.03 eV for predicting no change, but among the metal oxides alone it was hardly better than predicting no change. Barriers for electrons failed the same check (1.6 eV off, no better than no change), and oxynitrides, the interface's own dipole and the other properties are unchecked.", "properties": {"barrier for holes": {"bar": "missed, with an error in a change of 0.63 eV, where 0.5 was allowed and predicting no change gives 1.03", "least_change_taken_as_resolved": "0.65 eV"}}, "failed": {"barrier for electrons": "an error in a change of 1.63 eV, against a bar of 0.50 and 1.60 for predicting no change"}}, "known_limit": "Against 12 measured cases on GaN and SiC, ten of this method's conduction edges were within about 0.8 eV, as often high as low. MgO's was about 3 eV too low, and that of an oxide of Al and Ti 1.5 eV too high. So a change in the barrier for electrons between insulators was no better than predicting none. Where our DFT code holds a lanthanide's 4f shell in the core, it uses pslibrary's PAW files with an added f projector. That projector was set by agreement with VASP, so a repeat in VASP isn't wholly independent.", "caveats": ["The learned potential treated Tm as Lu. DFT has Tm with its 4f shell in the core, so the edges leave out any 4f levels.", "By our own rule, a cell is partly crystallised if its cations' strongest Bragg peak is over half a perfect crystal's. Glassy ones have 0.15 to 0.4 of it, and some lie between.", "The hybrid's gaps of these glasses can miss those of real films by about 2 eV either way. Silica's is 9.9 eV against a measured 8.9 (Afanas'ev and Stesmans, 2000), and MgO's barriers on GaN are 2.3 eV for holes and 0.1 for electrons, against a measured 1.2 and 2.8 (Supardan and colleagues, 2019)."], "quench_ps": 13.8, "partly_crystallised": true, "strongest_bragg_peak_of_the_cations": 0.529, "barriers_ev": {"electrons": -0.093, "holes": 2.896}, "r2scan_gap_at_one_k_point_ev": 2.177, "largest_force_left_ev_angstrom": 0.065, "structure_from_learned_potential": {"lattice_angstrom": [[9.228, 5.328, 0.0], [-9.228, 5.328, 0.0], [0.0, 0.0, 44.023]], "sites_fractional": [["Si", 0.0024, 0.4996, 0.6228], ["Si", 0.1664, 0.8351, 0.6223], ["Si", 0.0038, 0.0044, 0.6218], ["Si", 0.1721, 0.3368, 0.6229], ["Si", 0.3342, 0.6701, 0.624], ["Si", 0.3351, 0.1683, 0.6208], ["Si", 0.5011, 0.5078, 0.6229], ["Si", 0.6692, 0.8399, 0.6239], ["Si", 0.4978, 0.002, 0.6225], ["Si", 0.6659, 0.3385, 0.624], ["Si", 0.8358, 0.6725, 0.6229], ["Si", 0.8335, 0.1725, 0.6217], ["C", 0.1671, 0.6684, 0.6088], ["C", 0.3331, 0.0008, 0.6075], ["C", 0.1694, 0.1696, 0.6078], ["C", 0.3351, 0.5046, 0.6082], ["C", 0.5021, 0.8373, 0.609], ["C", 0.5012, 0.339, 0.6086], ["C", 0.6692, 0.6728, 0.6091], ["C", 0.8347, 0.0045, 0.6088], ["C", 0.6649, 0.1706, 0.6088], ["C", 0.8346, 0.5033, 0.6094], ["C", 0.0009, 0.8359, 0.6079], ["C", 0.0029, 0.3348, 0.608], ["Si", 0.1667, 0.6667, 0.5657], ["Si", 0.3333, 0.9998, 0.565], ["Si", 0.167, 0.1672, 0.5651], ["Si", 0.3335, 0.5008, 0.5656], ["Si", 0.5004, 0.8338, 0.5658], ["Si", 0.5004, 0.3346, 0.5655], ["Si", 0.6669, 0.6679, 0.5657], ["Si", 0.8332, 0.0005, 0.5655], ["Si", 0.6661, 0.1675, 0.5656], ["Si", 0.8334, 0.5005, 0.5659], ["Si", 1.0, 0.8334, 0.5652], ["Si", 0.0007, 0.3336, 0.5654], ["C", 0.1667, 0.5, 0.5511], ["C", 0.3333, 0.8333, 0.5511], ["C", 0.1667, 1.0, 0.5511], ["C", 0.3333, 0.3333, 0.5511], ["C", 0.5, 0.6667, 0.5511], ["C", 0.5, 0.1667, 0.5511], ["C", 0.6667, 0.5, 0.5511], ["C", 0.8333, 0.8333, 0.5511], ["C", 0.6667, 1.0, 0.5511], ["C", 0.8333, 0.3333, 0.5511], ["C", 0.0, 0.6667, 0.5511], ["C", 0.0, 0.1667, 0.5511], ["Si", 0.1667, 0.5, 0.5081], ["Si", 0.3333, 0.8333, 0.5081], ["Si", 0.1667, 1.0, 0.5081], ["Si", 0.3333, 0.3333, 0.5081], ["Si", 0.5, 0.6667, 0.5081], ["Si", 0.5, 0.1667, 0.5081], ["Si", 0.6667, 0.5, 0.5081], ["Si", 0.8333, 0.8333, 0.5081], ["Si", 0.6667, 1.0, 0.5081], ["Si", 0.8333, 0.3333, 0.5081], ["Si", 0.0, 0.6667, 0.5081], ["Si", 0.0, 0.1667, 0.5081], ["C", 0.1667, 0.6667, 0.4938], ["C", 0.3333, 0.0, 0.4938], ["C", 0.1667, 0.1667, 0.4938], ["C", 0.3333, 0.5, 0.4938], ["C", 0.5, 0.8333, 0.4938], ["C", 0.5, 0.3333, 0.4938], ["C", 0.6667, 0.6667, 0.4938], ["C", 0.8333, 0.0, 0.4938], ["C", 0.6667, 0.1667, 0.4938], ["C", 0.8333, 0.5, 0.4938], ["C", 0.0, 0.8333, 0.4938], ["C", 0.0, 0.3333, 0.4938], ["Si", 0.1667, 0.6667, 0.4509], ["Si", 0.3333, 0.0, 0.4509], ["Si", 0.1667, 0.1667, 0.4509], ["Si", 0.3333, 0.5, 0.4509], ["Si", 0.5, 0.8333, 0.4509], ["Si", 0.5, 0.3333, 0.4509], ["Si", 0.6667, 0.6667, 0.4509], ["Si", 0.8333, 0.0, 0.4509], ["Si", 0.6667, 0.1667, 0.4509], ["Si", 0.8333, 0.5, 0.4509], ["Si", 0.0, 0.8333, 0.4509], ["Si", 0.0, 0.3333, 0.4509], ["C", 1.0, 0.5, 0.4367], ["C", 0.1667, 0.8333, 0.4367], ["C", 0.0, 0.0, 0.4367], ["C", 0.1667, 0.3333, 0.4367], ["C", 0.3333, 0.6667, 0.4367], ["C", 0.3333, 0.1667, 0.4367], ["C", 0.5, 0.5, 0.4367], ["C", 0.6667, 0.8333, 0.4367], ["C", 0.5, 1.0, 0.4367], ["C", 0.6667, 0.3333, 0.4367], ["C", 0.8333, 0.6667, 0.4367], ["C", 0.8333, 0.1667, 0.4367], ["Si", 1.0, 0.5, 0.3937], ["Si", 0.1667, 0.8333, 0.3937], ["Si", 0.0, 0.0, 0.3937], ["Si", 0.1667, 0.3333, 0.3937], ["Si", 0.3333, 0.6667, 0.3937], ["Si", 0.3333, 0.1667, 0.3937], ["Si", 0.5, 0.5, 0.3937], ["Si", 0.6667, 0.8333, 0.3937], ["Si", 0.5, 1.0, 0.3937], ["Si", 0.6667, 0.3333, 0.3937], ["Si", 0.8333, 0.6667, 0.3937], ["Si", 0.8333, 0.1667, 0.3937], ["C", 0.1667, 0.6667, 0.3794], ["C", 0.3333, 0.0, 0.3794], ["C", 0.1667, 0.1667, 0.3794], ["C", 0.3333, 0.5, 0.3794], ["C", 0.5, 0.8333, 0.3794], ["C", 0.5, 0.3333, 0.3794], ["C", 0.6667, 0.6667, 0.3794], ["C", 0.8333, 0.0, 0.3794], ["C", 0.6667, 0.1667, 0.3794], ["C", 0.8333, 0.5, 0.3794], ["C", 0.0, 0.8333, 0.3794], ["C", 0.0, 0.3333, 0.3794], ["H", 0.1667, 0.6667, 0.3551], ["H", 0.3333, 0.0, 0.3551], ["H", 0.1667, 0.1667, 0.3551], ["H", 0.3333, 0.5, 0.3551], ["H", 0.5, 0.8333, 0.3551], ["H", 0.5, 0.3333, 0.3551], ["H", 0.6667, 0.6667, 0.3551], ["H", 0.8333, 0.0, 0.3551], ["H", 0.6667, 0.1667, 0.3551], ["H", 0.8333, 0.5, 0.3551], ["H", 0.0, 0.8333, 0.3551], ["H", 0.0, 0.3333, 0.3551], ["Si", 0.9968, 0.5, 0.9999], ["Si", 0.1634, 0.8272, 0.0003], ["Si", 0.0021, 0.0057, 0.9998], ["Si", 0.1775, 0.338, 0.0016], ["Si", 0.3302, 0.6639, 0.9996], ["Si", 0.3278, 0.1605, 0.001], ["Si", 0.5034, 0.5047, 0.999], ["Si", 0.6682, 0.8404, 0.9975], ["Si", 0.4932, 0.9979, 0.9988], ["Si", 0.6604, 0.3301, 0.9988], ["Si", 0.8317, 0.6682, 0.9981], ["Si", 0.8378, 0.1718, 0.0005], ["C", 0.1639, 0.6637, 0.0147], ["C", 0.3292, 0.9956, 0.0146], ["C", 0.1666, 0.1665, 0.0155], ["C", 0.3388, 0.505, 0.0152], ["C", 0.4988, 0.8337, 0.0126], ["C", 0.496, 0.3316, 0.0137], ["C", 0.669, 0.6729, 0.013], ["C", 0.8341, 0.0028, 0.014], ["C", 0.6648, 0.1652, 0.0132], ["C", 0.8292, 0.4994, 0.0132], ["C", 0.999, 0.8345, 0.013], ["C", 0.0048, 0.3372, 0.014], ["Si", 0.1661, 0.666, 0.0573], ["Si", 0.3328, 0.9991, 0.0573], ["Si", 0.1666, 0.1664, 0.0577], ["Si", 0.3348, 0.5012, 0.0574], ["Si", 0.5002, 0.8334, 0.0563], ["Si", 0.4993, 0.3332, 0.0568], ["Si", 0.6672, 0.6682, 0.0564], ["Si", 0.8331, 0.0001, 0.0569], ["Si", 0.666, 0.1662, 0.0566], ["Si", 0.8323, 0.5, 0.0566], ["Si", 0.9995, 0.8334, 0.0566], ["Si", 0.0009, 0.3343, 0.0571], ["C", 0.1667, 0.5, 0.0714], ["C", 0.3333, 0.8333, 0.0714], ["C", 0.1667, 1.0, 0.0714], ["C", 0.3333, 0.3333, 0.0714], ["C", 0.5, 0.6667, 0.0714], ["C", 0.5, 0.1667, 0.0714], ["C", 0.6667, 0.5, 0.0714], ["C", 0.8333, 0.8333, 0.0714], ["C", 0.6667, 1.0, 0.0714], ["C", 0.8333, 0.3333, 0.0714], ["C", 0.0, 0.6667, 0.0714], ["C", 0.0, 0.1667, 0.0714], ["Si", 0.1667, 0.5, 0.1144], ["Si", 0.3333, 0.8333, 0.1144], ["Si", 0.1667, 1.0, 0.1144], ["Si", 0.3333, 0.3333, 0.1144], ["Si", 0.5, 0.6667, 0.1144], ["Si", 0.5, 0.1667, 0.1144], ["Si", 0.6667, 0.5, 0.1144], ["Si", 0.8333, 0.8333, 0.1144], ["Si", 0.6667, 1.0, 0.1144], ["Si", 0.8333, 0.3333, 0.1144], ["Si", 0.0, 0.6667, 0.1144], ["Si", 0.0, 0.1667, 0.1144], ["C", 0.1667, 0.6667, 0.1287], ["C", 0.3333, 0.0, 0.1287], ["C", 0.1667, 0.1667, 0.1287], ["C", 0.3333, 0.5, 0.1287], ["C", 0.5, 0.8333, 0.1287], ["C", 0.5, 0.3333, 0.1287], ["C", 0.6667, 0.6667, 0.1287], ["C", 0.8333, 0.0, 0.1287], ["C", 0.6667, 0.1667, 0.1287], ["C", 0.8333, 0.5, 0.1287], ["C", 0.0, 0.8333, 0.1287], ["C", 0.0, 0.3333, 0.1287], ["Si", 0.1667, 0.6667, 0.1716], ["Si", 0.3333, 0.0, 0.1716], ["Si", 0.1667, 0.1667, 0.1716], ["Si", 0.3333, 0.5, 0.1716], ["Si", 0.5, 0.8333, 0.1716], ["Si", 0.5, 0.3333, 0.1716], ["Si", 0.6667, 0.6667, 0.1716], ["Si", 0.8333, 0.0, 0.1716], ["Si", 0.6667, 0.1667, 0.1716], ["Si", 0.8333, 0.5, 0.1716], ["Si", 0.0, 0.8333, 0.1716], ["Si", 0.0, 0.3333, 0.1716], ["C", 1.0, 0.5, 0.1858], ["C", 0.1667, 0.8333, 0.1858], ["C", 0.0, 0.0, 0.1858], ["C", 0.1667, 0.3333, 0.1858], ["C", 0.3333, 0.6667, 0.1858], ["C", 0.3333, 0.1667, 0.1858], ["C", 0.5, 0.5, 0.1858], ["C", 0.6667, 0.8333, 0.1858], ["C", 0.5, 1.0, 0.1858], ["C", 0.6667, 0.3333, 0.1858], ["C", 0.8333, 0.6667, 0.1858], ["C", 0.8333, 0.1667, 0.1858], ["Si", 1.0, 0.5, 0.2288], ["Si", 0.1667, 0.8333, 0.2288], ["Si", 0.0, 0.0, 0.2288], ["Si", 0.1667, 0.3333, 0.2288], ["Si", 0.3333, 0.6667, 0.2288], ["Si", 0.3333, 0.1667, 0.2288], ["Si", 0.5, 0.5, 0.2288], ["Si", 0.6667, 0.8333, 0.2288], ["Si", 0.5, 1.0, 0.2288], ["Si", 0.6667, 0.3333, 0.2288], ["Si", 0.8333, 0.6667, 0.2288], ["Si", 0.8333, 0.1667, 0.2288], ["C", 0.1667, 0.6667, 0.2431], ["C", 0.3333, 0.0, 0.2431], ["C", 0.1667, 0.1667, 0.2431], ["C", 0.3333, 0.5, 0.2431], ["C", 0.5, 0.8333, 0.2431], ["C", 0.5, 0.3333, 0.2431], ["C", 0.6667, 0.6667, 0.2431], ["C", 0.8333, 0.0, 0.2431], ["C", 0.6667, 0.1667, 0.2431], ["C", 0.8333, 0.5, 0.2431], ["C", 0.0, 0.8333, 0.2431], ["C", 0.0, 0.3333, 0.2431], ["H", 0.1667, 0.6667, 0.2674], ["H", 0.3333, 0.0, 0.2674], ["H", 0.1667, 0.1667, 0.2674], ["H", 0.3333, 0.5, 0.2674], ["H", 0.5, 0.8333, 0.2674], ["H", 0.5, 0.3333, 0.2674], ["H", 0.6667, 0.6667, 0.2674], ["H", 0.8333, 0.0, 0.2674], ["H", 0.6667, 0.1667, 0.2674], ["H", 0.8333, 0.5, 0.2674], ["H", 0.0, 0.8333, 0.2674], ["H", 0.0, 0.3333, 0.2674], ["O", 0.2353, 0.2888, 0.9048], ["O", 0.3327, 0.6551, 0.7345], ["Zr", 0.871, 0.8601, 0.6896], ["O", 0.4066, 0.1396, 0.9078], ["Zr", 0.6676, 0.5817, 0.7464], ["O", 0.0797, 0.923, 0.9059], ["O", 0.6502, 0.3244, 0.9617], ["O", 0.7589, 0.2666, 0.787], ["O", 0.9583, 0.4339, 0.719], ["O", 0.9445, 0.5806, 0.8426], ["Zr", 0.03, 0.7889, 0.757], ["Zr", 0.613, 0.2347, 0.7502], ["O", 0.4691, 0.0683, 0.7786], ["O", 0.0926, 0.432, 0.9093], ["Zr", 0.2241, 0.4257, 0.8759], ["O", 0.2055, 0.8602, 0.7261], ["O", 0.7652, 0.2729, 0.9055], ["Zr", 0.2952, 0.0088, 0.8141], ["O", 0.5648, 0.8869, 0.7186], ["Zr", 0.7764, 0.4426, 0.8155], ["O", 0.2073, 0.3391, 0.9656], ["O", 0.7919, 0.0455, 0.8337], ["Tm", 0.967, 0.3576, 0.7616], ["O", 0.5981, 0.4287, 0.8998], ["O", 0.8571, 0.0489, 0.7037], ["O", 0.3424, 0.1633, 0.6582], ["Tm", 0.6673, 0.0609, 0.9354], ["O", 0.626, 0.9131, 0.7849], ["O", 0.6235, 0.4084, 0.7795], ["Tm", 0.575, 0.2308, 0.8779], ["O", 0.9461, 0.5627, 0.7838], ["Tm", 0.6991, 0.7743, 0.8132], ["Zr", 0.8354, 0.17, 0.8734], ["O", 0.9946, 0.9435, 0.7302], ["Tm", 0.779, 0.9548, 0.748], ["O", 0.1614, 0.8109, 0.9627], ["O", 0.0068, 0.0213, 0.9623], ["O", 0.9236, 0.8846, 0.8355], ["Zr", 0.263, 0.9705, 0.9303], ["O", 0.7513, 0.1715, 0.7343], ["Zr", 0.9893, 0.7679, 0.8729], ["O", 0.3423, 0.6758, 0.6604], ["Zr", 0.1304, 0.643, 0.8171], ["O", 0.5113, 0.5816, 0.7847], ["O", 0.998, 0.4829, 0.6596], ["Zr", 0.6637, 0.0563, 0.6919], ["O", 0.233, 0.1553, 0.8286], ["O", 0.882, 0.6665, 0.7242], ["O", 0.4608, 0.4934, 0.7243], ["Tm", 0.8006, 0.481, 0.9311], ["O", 0.3112, 0.137, 0.9635], ["O", 0.1647, 0.8437, 0.842], ["O", 0.3092, 0.2989, 0.7759], ["Zr", 0.0193, 0.0882, 0.8218], ["Tm", 0.8541, 0.5105, 0.6895], ["Tm", 0.8532, 0.856, 0.9329], ["O", 0.2194, 0.8023, 0.7853], ["O", 0.789, 0.7255, 0.8908], ["Tm", 0.0457, 0.2254, 0.9352], ["O", 0.5127, 0.508, 0.9625], ["O", 0.8246, 0.181, 0.6591], ["O", 0.5811, 0.7616, 0.8526], ["Zr", 0.303, 0.9974, 0.689], ["O", 0.1793, 0.3354, 0.6596], ["O", 0.3023, 0.8168, 0.9074], ["Zr", 0.1509, 0.144, 0.7476], ["O", 0.966, 0.124, 0.7783], ["Zr", 0.3196, 0.4978, 0.7593], ["O", 0.6837, 0.8677, 0.9598], ["Zr", 0.58, 0.5906, 0.8763], ["O", 0.8523, 0.1847, 0.9632], ["O", 0.1328, 0.3223, 0.7348], ["O", 0.7512, 0.2698, 0.8443], ["O", 0.832, 0.6723, 0.9602], ["Tm", 0.4685, 0.3456, 0.6888], ["O", 0.042, 0.255, 0.8531], ["O", 0.4442, 0.9425, 0.8344], ["O", 0.663, 0.5445, 0.8334], ["Tm", 0.017, 0.3095, 0.6889], ["O", 0.5995, 0.0144, 0.8855], ["Tm", 0.4801, 0.6769, 0.6939], ["O", 0.3063, 0.6492, 0.9628], ["O", 0.6504, 0.4018, 0.7205], ["O", 0.2874, 0.1597, 0.7147], ["O", 0.6609, 0.3489, 0.6616], ["O", 0.0045, 0.9982, 0.6587], ["Zr", 0.6347, 0.0722, 0.8126], ["O", 0.1349, 0.9907, 0.7814], ["O", 0.3949, 0.4428, 0.8498], ["O", 0.2481, 0.6237, 0.8515], ["Zr", 0.1598, 0.624, 0.9319], ["O", 0.8151, 0.7592, 0.7738], ["O", 0.49, 0.0044, 0.6605], ["Zr", 0.4441, 0.3697, 0.8126], ["O", 0.6942, 0.7504, 0.7191], ["O", 0.8414, 0.6842, 0.6609], ["Tm", 0.392, 0.8695, 0.7486], ["O", 0.1643, 0.4961, 0.7893], ["O", 0.9887, 0.505, 0.962], ["Tm", 0.4099, 0.3277, 0.935], ["O", 0.6762, 0.8484, 0.6621], ["O", 0.9945, 0.6354, 0.9055], ["O", 0.8603, 0.058, 0.9081], ["O", 0.478, 0.9966, 0.9614], ["O", 0.5007, 0.2238, 0.8285], ["O", 0.1717, 0.8474, 0.6594], ["Zr", 0.4317, 0.8048, 0.872], ["O", 0.4154, 0.6125, 0.8961], ["O", 0.4941, 0.0864, 0.7152], ["O", 0.504, 0.5191, 0.6604]]}, "structure_after_r2scan": {"lattice_angstrom": [[9.228, 5.328, 0.0], [-9.228, 5.328, 0.0], [0.0, 0.0, 44.023]], "sites_fractional": [["Si", 0.0026, 0.4978, 0.6228], ["Si", 0.1655, 0.8331, 0.6221], ["Si", 0.0034, 0.0034, 0.6212], ["Si", 0.1726, 0.3354, 0.6228], ["Si", 0.334, 0.6686, 0.624], ["Si", 0.3337, 0.1653, 0.6209], ["Si", 0.5004, 0.5059, 0.6228], ["Si", 0.6686, 0.8377, 0.6234], ["Si", 0.4976, 1.0, 0.6224], ["Si", 0.6653, 0.3364, 0.6238], ["Si", 0.8358, 0.6704, 0.6228], ["Si", 0.8325, 0.1703, 0.6217], ["C", 0.1668, 0.6669, 0.6089], ["C", 0.3329, 0.9989, 0.6076], ["C", 0.1693, 0.1682, 0.6077], ["C", 0.3348, 0.5035, 0.6082], ["C", 0.5017, 0.8356, 0.609], ["C", 0.5, 0.3367, 0.6088], ["C", 0.669, 0.6707, 0.6091], ["C", 0.8343, 0.0031, 0.6086], ["C", 0.6645, 0.1689, 0.6088], ["C", 0.8346, 0.5016, 0.6095], ["C", 0.0004, 0.8346, 0.6078], ["C", 0.0024, 0.3328, 0.6082], ["Si", 0.1667, 0.6664, 0.5658], ["Si", 0.3332, 0.9993, 0.565], ["Si", 0.1671, 0.1671, 0.5651], ["Si", 0.3334, 0.5006, 0.5656], ["Si", 0.5004, 0.8335, 0.5657], ["Si", 0.5, 0.3341, 0.5656], ["Si", 0.667, 0.6675, 0.5657], ["Si", 0.8331, 0.0003, 0.5654], ["Si", 0.6659, 0.1671, 0.5656], ["Si", 0.8335, 0.5003, 0.5659], ["Si", 0.9999, 0.8331, 0.5652], ["Si", 0.0007, 0.3331, 0.5654], ["C", 0.1667, 0.5, 0.5511], ["C", 0.3333, 0.8333, 0.5511], ["C", 0.1667, 1.0, 0.5511], ["C", 0.3333, 0.3333, 0.5511], ["C", 0.5, 0.6667, 0.5511], ["C", 0.5, 0.1667, 0.5511], ["C", 0.6667, 0.5, 0.5511], ["C", 0.8333, 0.8333, 0.5511], ["C", 0.6667, 1.0, 0.5511], ["C", 0.8333, 0.3333, 0.5511], ["C", 0.0, 0.6667, 0.5511], ["C", 0.0, 0.1667, 0.5511], ["Si", 0.1667, 0.5, 0.5081], ["Si", 0.3333, 0.8333, 0.5081], ["Si", 0.1667, 1.0, 0.5081], ["Si", 0.3333, 0.3333, 0.5081], ["Si", 0.5, 0.6667, 0.5081], ["Si", 0.5, 0.1667, 0.5081], ["Si", 0.6667, 0.5, 0.5081], ["Si", 0.8333, 0.8333, 0.5081], ["Si", 0.6667, 1.0, 0.5081], ["Si", 0.8333, 0.3333, 0.5081], ["Si", 0.0, 0.6667, 0.5081], ["Si", 0.0, 0.1667, 0.5081], ["C", 0.1667, 0.6667, 0.4938], ["C", 0.3333, 0.0, 0.4938], ["C", 0.1667, 0.1667, 0.4938], ["C", 0.3333, 0.5, 0.4938], ["C", 0.5, 0.8333, 0.4938], ["C", 0.5, 0.3333, 0.4938], ["C", 0.6667, 0.6667, 0.4938], ["C", 0.8333, 0.0, 0.4938], ["C", 0.6667, 0.1667, 0.4938], ["C", 0.8333, 0.5, 0.4938], ["C", 0.0, 0.8333, 0.4938], ["C", 0.0, 0.3333, 0.4938], ["Si", 0.1667, 0.6667, 0.4509], ["Si", 0.3333, 0.0, 0.4509], ["Si", 0.1667, 0.1667, 0.4509], ["Si", 0.3333, 0.5, 0.4509], ["Si", 0.5, 0.8333, 0.4509], ["Si", 0.5, 0.3333, 0.4509], ["Si", 0.6667, 0.6667, 0.4509], ["Si", 0.8333, 0.0, 0.4509], ["Si", 0.6667, 0.1667, 0.4509], ["Si", 0.8333, 0.5, 0.4509], ["Si", 0.0, 0.8333, 0.4509], ["Si", 0.0, 0.3333, 0.4509], ["C", 1.0, 0.5, 0.4367], ["C", 0.1667, 0.8333, 0.4367], ["C", 0.0, 0.0, 0.4367], ["C", 0.1667, 0.3333, 0.4367], ["C", 0.3333, 0.6667, 0.4367], ["C", 0.3333, 0.1667, 0.4367], ["C", 0.5, 0.5, 0.4367], ["C", 0.6667, 0.8333, 0.4367], ["C", 0.5, 1.0, 0.4367], ["C", 0.6667, 0.3333, 0.4367], ["C", 0.8333, 0.6667, 0.4367], ["C", 0.8333, 0.1667, 0.4367], ["Si", 1.0, 0.5, 0.3937], ["Si", 0.1667, 0.8333, 0.3937], ["Si", 0.0, 0.0, 0.3937], ["Si", 0.1667, 0.3333, 0.3937], ["Si", 0.3333, 0.6667, 0.3937], ["Si", 0.3333, 0.1667, 0.3937], ["Si", 0.5, 0.5, 0.3937], ["Si", 0.6667, 0.8333, 0.3937], ["Si", 0.5, 1.0, 0.3937], ["Si", 0.6667, 0.3333, 0.3937], ["Si", 0.8333, 0.6667, 0.3937], ["Si", 0.8333, 0.1667, 0.3937], ["C", 0.1667, 0.6667, 0.3794], ["C", 0.3333, 0.0, 0.3794], ["C", 0.1667, 0.1667, 0.3794], ["C", 0.3333, 0.5, 0.3794], ["C", 0.5, 0.8333, 0.3794], ["C", 0.5, 0.3333, 0.3794], ["C", 0.6667, 0.6667, 0.3794], ["C", 0.8333, 0.0, 0.3794], ["C", 0.6667, 0.1667, 0.3794], ["C", 0.8333, 0.5, 0.3794], ["C", 0.0, 0.8333, 0.3794], ["C", 0.0, 0.3333, 0.3794], ["H", 0.1667, 0.6667, 0.3551], ["H", 0.3333, 0.0, 0.3551], ["H", 0.1667, 0.1667, 0.3551], ["H", 0.3333, 0.5, 0.3551], ["H", 0.5, 0.8333, 0.3551], ["H", 0.5, 0.3333, 0.3551], ["H", 0.6667, 0.6667, 0.3551], ["H", 0.8333, 0.0, 0.3551], ["H", 0.6667, 0.1667, 0.3551], ["H", 0.8333, 0.5, 0.3551], ["H", 0.0, 0.8333, 0.3551], ["H", 0.0, 0.3333, 0.3551], ["Si", 0.9966, 0.4967, 0.0003], ["Si", 0.1629, 0.8246, 0.0006], ["Si", 0.001, 0.0022, 0.0002], ["Si", 0.1753, 0.3353, 0.0021], ["Si", 0.3301, 0.6616, 0.0003], ["Si", 0.3262, 0.1574, 0.0011], ["Si", 0.5009, 0.5017, 0.9991], ["Si", 0.6678, 0.8358, 0.998], ["Si", 0.493, 0.9953, 0.9991], ["Si", 0.6585, 0.3279, 0.999], ["Si", 0.8307, 0.6634, 0.9983], ["Si", 0.8367, 0.1685, 0.0004], ["C", 0.1633, 0.6614, 0.0149], ["C", 0.329, 0.9935, 0.0147], ["C", 0.1655, 0.1638, 0.0156], ["C", 0.3373, 0.5023, 0.0155], ["C", 0.4988, 0.8314, 0.0128], ["C", 0.4945, 0.3292, 0.0137], ["C", 0.6681, 0.6688, 0.013], ["C", 0.8331, 0.9999, 0.0141], ["C", 0.6643, 0.1635, 0.013], ["C", 0.8287, 0.4961, 0.0132], ["C", 0.9981, 0.8312, 0.013], ["C", 0.0029, 0.3339, 0.0142], ["Si", 0.1659, 0.6655, 0.0574], ["Si", 0.3326, 0.9987, 0.0574], ["Si", 0.1664, 0.1659, 0.0577], ["Si", 0.3346, 0.5008, 0.0575], ["Si", 0.5001, 0.8329, 0.0565], ["Si", 0.4988, 0.3326, 0.0568], ["Si", 0.667, 0.6675, 0.0564], ["Si", 0.833, 0.9996, 0.0569], ["Si", 0.666, 0.1659, 0.0566], ["Si", 0.8322, 0.4994, 0.0567], ["Si", 0.9993, 0.8328, 0.0567], ["Si", 0.0006, 0.3337, 0.0572], ["C", 0.1667, 0.5, 0.0714], ["C", 0.3333, 0.8333, 0.0714], ["C", 0.1667, 1.0, 0.0714], ["C", 0.3333, 0.3333, 0.0714], ["C", 0.5, 0.6667, 0.0714], ["C", 0.5, 0.1667, 0.0714], ["C", 0.6667, 0.5, 0.0714], ["C", 0.8333, 0.8333, 0.0714], ["C", 0.6667, 1.0, 0.0714], ["C", 0.8333, 0.3333, 0.0714], ["C", 0.0, 0.6667, 0.0714], ["C", 0.0, 0.1667, 0.0714], ["Si", 0.1667, 0.5, 0.1144], ["Si", 0.3333, 0.8333, 0.1144], ["Si", 0.1667, 1.0, 0.1144], ["Si", 0.3333, 0.3333, 0.1144], ["Si", 0.5, 0.6667, 0.1144], ["Si", 0.5, 0.1667, 0.1144], ["Si", 0.6667, 0.5, 0.1144], ["Si", 0.8333, 0.8333, 0.1144], ["Si", 0.6667, 1.0, 0.1144], ["Si", 0.8333, 0.3333, 0.1144], ["Si", 0.0, 0.6667, 0.1144], ["Si", 0.0, 0.1667, 0.1144], ["C", 0.1667, 0.6667, 0.1287], ["C", 0.3333, 0.0, 0.1287], ["C", 0.1667, 0.1667, 0.1287], ["C", 0.3333, 0.5, 0.1287], ["C", 0.5, 0.8333, 0.1287], ["C", 0.5, 0.3333, 0.1287], ["C", 0.6667, 0.6667, 0.1287], ["C", 0.8333, 0.0, 0.1287], ["C", 0.6667, 0.1667, 0.1287], ["C", 0.8333, 0.5, 0.1287], ["C", 0.0, 0.8333, 0.1287], ["C", 0.0, 0.3333, 0.1287], ["Si", 0.1667, 0.6667, 0.1716], ["Si", 0.3333, 0.0, 0.1716], ["Si", 0.1667, 0.1667, 0.1716], ["Si", 0.3333, 0.5, 0.1716], ["Si", 0.5, 0.8333, 0.1716], ["Si", 0.5, 0.3333, 0.1716], ["Si", 0.6667, 0.6667, 0.1716], ["Si", 0.8333, 0.0, 0.1716], ["Si", 0.6667, 0.1667, 0.1716], ["Si", 0.8333, 0.5, 0.1716], ["Si", 0.0, 0.8333, 0.1716], ["Si", 0.0, 0.3333, 0.1716], ["C", 1.0, 0.5, 0.1858], ["C", 0.1667, 0.8333, 0.1858], ["C", 0.0, 0.0, 0.1858], ["C", 0.1667, 0.3333, 0.1858], ["C", 0.3333, 0.6667, 0.1858], ["C", 0.3333, 0.1667, 0.1858], ["C", 0.5, 0.5, 0.1858], ["C", 0.6667, 0.8333, 0.1858], ["C", 0.5, 1.0, 0.1858], ["C", 0.6667, 0.3333, 0.1858], ["C", 0.8333, 0.6667, 0.1858], ["C", 0.8333, 0.1667, 0.1858], ["Si", 1.0, 0.5, 0.2288], ["Si", 0.1667, 0.8333, 0.2288], ["Si", 0.0, 0.0, 0.2288], ["Si", 0.1667, 0.3333, 0.2288], ["Si", 0.3333, 0.6667, 0.2288], ["Si", 0.3333, 0.1667, 0.2288], ["Si", 0.5, 0.5, 0.2288], ["Si", 0.6667, 0.8333, 0.2288], ["Si", 0.5, 1.0, 0.2288], ["Si", 0.6667, 0.3333, 0.2288], ["Si", 0.8333, 0.6667, 0.2288], ["Si", 0.8333, 0.1667, 0.2288], ["C", 0.1667, 0.6667, 0.2431], ["C", 0.3333, 0.0, 0.2431], ["C", 0.1667, 0.1667, 0.2431], ["C", 0.3333, 0.5, 0.2431], ["C", 0.5, 0.8333, 0.2431], ["C", 0.5, 0.3333, 0.2431], ["C", 0.6667, 0.6667, 0.2431], ["C", 0.8333, 0.0, 0.2431], ["C", 0.6667, 0.1667, 0.2431], ["C", 0.8333, 0.5, 0.2431], ["C", 0.0, 0.8333, 0.2431], ["C", 0.0, 0.3333, 0.2431], ["H", 0.1667, 0.6667, 0.2674], ["H", 0.3333, 0.0, 0.2674], ["H", 0.1667, 0.1667, 0.2674], ["H", 0.3333, 0.5, 0.2674], ["H", 0.5, 0.8333, 0.2674], ["H", 0.5, 0.3333, 0.2674], ["H", 0.6667, 0.6667, 0.2674], ["H", 0.8333, 0.0, 0.2674], ["H", 0.6667, 0.1667, 0.2674], ["H", 0.8333, 0.5, 0.2674], ["H", 0.0, 0.8333, 0.2674], ["H", 0.0, 0.3333, 0.2674], ["O", 0.2413, 0.2805, 0.9057], ["O", 0.3317, 0.6459, 0.7339], ["Zr", 0.8693, 0.8591, 0.6879], ["O", 0.4142, 0.1298, 0.9087], ["Zr", 0.6656, 0.5725, 0.7465], ["O", 0.0826, 0.9096, 0.9064], ["O", 0.6444, 0.3241, 0.9617], ["O", 0.7526, 0.2523, 0.7866], ["O", 0.9582, 0.4262, 0.7188], ["O", 0.9383, 0.5621, 0.8437], ["Zr", 0.0289, 0.781, 0.756], ["Zr", 0.6082, 0.2251, 0.7499], ["O", 0.4652, 0.0579, 0.7794], ["O", 0.0977, 0.4235, 0.9093], ["Zr", 0.2256, 0.4111, 0.8762], ["O", 0.2042, 0.8522, 0.7261], ["O", 0.7675, 0.2543, 0.9053], ["Zr", 0.2915, 0.987, 0.8136], ["O", 0.5662, 0.8783, 0.7187], ["Zr", 0.7677, 0.4239, 0.8169], ["O", 0.201, 0.3367, 0.966], ["O", 0.7904, 0.0215, 0.8324], ["Tm", 0.9632, 0.3484, 0.7613], ["O", 0.6048, 0.4171, 0.8989], ["O", 0.8557, 0.0433, 0.7041], ["O", 0.3389, 0.1563, 0.6583], ["Tm", 0.6658, 0.0402, 0.9356], ["O", 0.6192, 0.899, 0.784], ["O", 0.6232, 0.4008, 0.7788], ["Tm", 0.5782, 0.2128, 0.8777], ["O", 0.941, 0.5395, 0.7852], ["Tm", 0.705, 0.7707, 0.8138], ["Zr", 0.8344, 0.1436, 0.8729], ["O", 0.9942, 0.9331, 0.7288], ["Tm", 0.7771, 0.9401, 0.7477], ["O", 0.1622, 0.8063, 0.9631], ["O", 0.0058, 0.0146, 0.9626], ["O", 0.9329, 0.8769, 0.8353], ["Zr", 0.2685, 0.9623, 0.931], ["O", 0.7484, 0.1661, 0.7338], ["Zr", 0.9915, 0.7548, 0.8735], ["O", 0.3426, 0.6744, 0.6604], ["Zr", 0.1222, 0.6242, 0.8172], ["O", 0.5099, 0.5716, 0.784], ["O", 0.9982, 0.4787, 0.6597], ["Zr", 0.6621, 0.0488, 0.692], ["O", 0.2455, 0.1391, 0.8287], ["O", 0.8788, 0.6469, 0.7264], ["O", 0.4596, 0.4844, 0.724], ["Tm", 0.8045, 0.4665, 0.9309], ["O", 0.3102, 0.1319, 0.9635], ["O", 0.1646, 0.8233, 0.842], ["O", 0.3021, 0.2883, 0.7765], ["Zr", 0.0291, 0.0762, 0.8204], ["Tm", 0.8521, 0.5025, 0.6893], ["Tm", 0.857, 0.8454, 0.9333], ["O", 0.2142, 0.7884, 0.7851], ["O", 0.7909, 0.7145, 0.8906], ["Tm", 0.0461, 0.2161, 0.9356], ["O", 0.5077, 0.5042, 0.9626], ["O", 0.8222, 0.176, 0.6593], ["O", 0.5782, 0.7478, 0.8522], ["Zr", 0.3013, 0.9895, 0.6885], ["O", 0.182, 0.3331, 0.6596], ["O", 0.305, 0.8053, 0.9079], ["Zr", 0.1497, 0.1353, 0.7471], ["O", 0.9633, 0.1109, 0.7777], ["Zr", 0.3173, 0.4878, 0.7588], ["O", 0.685, 0.8594, 0.9601], ["Zr", 0.5829, 0.5784, 0.8754], ["O", 0.85, 0.1781, 0.963], ["O", 0.1308, 0.3126, 0.7344], ["O", 0.759, 0.2484, 0.844], ["O", 0.832, 0.6621, 0.9603], ["Tm", 0.4675, 0.3396, 0.6881], ["O", 0.0448, 0.2329, 0.8535], ["O", 0.4511, 0.9488, 0.836], ["O", 0.6677, 0.548, 0.8323], ["Tm", 0.0167, 0.3039, 0.6884], ["O", 0.6008, 0.9925, 0.8862], ["Tm", 0.4795, 0.669, 0.6935], ["O", 0.3096, 0.6477, 0.9634], ["O", 0.6472, 0.3908, 0.7202], ["O", 0.2904, 0.153, 0.7152], ["O", 0.6593, 0.3452, 0.6614], ["O", 0.0044, 0.9997, 0.6583], ["Zr", 0.6383, 0.0608, 0.8117], ["O", 0.1305, 0.9819, 0.7815], ["O", 0.3955, 0.429, 0.8497], ["O", 0.2478, 0.6093, 0.8508], ["Zr", 0.1631, 0.6135, 0.9326], ["O", 0.8141, 0.7557, 0.773], ["O", 0.4898, 0.0009, 0.6605], ["Zr", 0.4481, 0.3661, 0.8118], ["O", 0.6959, 0.7394, 0.7179], ["O", 0.8427, 0.6813, 0.661], ["Tm", 0.3917, 0.8598, 0.7485], ["O", 0.1641, 0.4841, 0.789], ["O", 0.9902, 0.498, 0.9622], ["Tm", 0.4225, 0.3223, 0.9354], ["O", 0.6761, 0.8459, 0.6619], ["O", 0.9975, 0.6237, 0.9059], ["O", 0.862, 0.0407, 0.9087], ["O", 0.4791, 0.992, 0.9616], ["O", 0.5345, 0.2504, 0.8294], ["O", 0.1676, 0.8425, 0.6594], ["Zr", 0.4293, 0.7885, 0.8721], ["O", 0.4182, 0.6008, 0.8959], ["O", 0.4891, 0.0714, 0.7161], ["O", 0.5034, 0.5158, 0.6603]]}, "definitions": "The barrier for holes is the channel's valence edge less the insulator's, and that for electrons is the insulator's conduction edge less the channel's. By our own rule, the glass's valence edge passes over one filled level for every 20 anions, which in oxides usually puts it 0.2 to 0.7 eV under the highest, and with nitrogen can put it further. Its conduction edge passes over up to as many empty levels that are spread over fewer than ten atoms.", "run_times": ["r²SCAN and HSE06 on the channel's crystal in our DFT code (8 atoms): 8 s on 16 vCPUs (Intel Xeon).", "melt, quench and vibrations of the glass with PET-MAD, 6 runs (98 atoms): 2,028 to 2,115 s each on 4 vCPUs (AMD EPYC).", "r²SCAN relaxation of the glass in our DFT code, 6 runs (98 atoms): 185 to 569 s each on 16 vCPUs (AMD EPYC, Intel Xeon).", "levels of the glass in our DFT code, once with HSE06 and twice with dielectric-dependent PBE0, 6 runs (98 atoms): 231 to 616 s each on 16 vCPUs (AMD EPYC, Intel Xeon).", "melt and quench of the insulator on the channel with PET-MAD, 10 runs (278 atoms): 1,113 to 1,383 s each on 16 vCPUs (AMD EPYC, Intel Xeon).", "r²SCAN relaxation of the stack in our DFT code, 10 runs (374 atoms): 397 to 728 s each on 16 vCPUs (Intel Xeon)."]}